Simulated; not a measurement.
{"material": "amorphous Sb₂₁As₁₀Se₆₉", "nominal_atomic_percent": {"As": 10.0, "Sb": 21.0, "Se": 69.0}, "how_its_cells_were_made": "A learned potential (a NEP) cooled 6 melts of about 100 atoms (starting temperature 1200 K) at 0.7 K/ps, under 0.3 GPa, and another, PET-MAD, annealed them. VASP, in r²SCAN+rVV10 without spin, then relaxed each glass's atoms and volume at 0 K. The melts were cooled under a load, which was chosen to bring six trial glasses near their measured densities. So fast a quench leaves more disorder than a real glass has, and the composition may really crystallise or unmix.", "cell": "Number 2 of 6. One cell's values scatter about the glass's.", "atoms_in_the_cell": {"As": 10, "Sb": 22, "Se": 71}, "structure": {"method": "A learned potential's quench, last relaxed in r²SCAN+rVV10 by our DFT code.", "cubic_cell_side_angstrom": 14.567, "positions_angstrom": {"As": [[4.65, 4.21, 1.91], [6.77, 7.89, 6.97], [1.65, 8.91, 12.31], [5.34, 0.5, 2.71], [5.51, 6.38, 9.7], [9.44, 0.02, 8.15], [1.85, 4.11, 6.54], [6.54, 6.49, 12.98], [11.52, 9.73, 8.59], [12.71, 8.6, 11.76]], "Sb": [[11.97, 12.26, 1.61], [4.51, 6.65, 4.66], [13.41, 12.36, 11.08], [0.91, 7.85, 6.06], [5.95, 11.4, 0.12], [2.1, 11.64, 0.24], [13.39, 2.21, 11.91], [0.03, 1.17, 6.1], [1.63, 2.61, 14.48], [2.34, 4.0, 10.2], [13.39, 8.26, 0.78], [13.64, 12.04, 6.34], [5.87, 14.22, 10.05], [1.0, 5.28, 2.94], [4.83, 0.45, 13.77], [7.68, 3.94, 6.93], [12.42, 3.22, 1.47], [11.68, 7.47, 5.47], [7.69, 14.39, 5.27], [2.0, 12.59, 3.49], [9.58, 10.03, 14.47], [2.52, 12.86, 8.05]], "Se": [[9.42, 5.05, 1.56], [2.34, 7.98, 3.88], [13.77, 10.52, 9.17], [10.91, 2.83, 12.57], [10.39, 0.23, 10.43], [5.48, 6.43, 2.21], [11.27, 9.71, 2.06], [14.03, 14.06, 8.0], [5.06, 12.32, 7.3], [0.55, 10.82, 2.29], [13.56, 9.09, 4.69], [4.85, 8.94, 14.19], [13.12, 10.61, 13.08], [4.63, 5.52, 11.81], [11.81, 7.25, 13.54], [1.41, 7.47, 14.09], [8.76, 9.24, 7.29], [12.96, 6.23, 2.28], [10.42, 12.53, 10.89], [0.14, 2.74, 2.68], [4.04, 1.87, 6.93], [2.46, 11.03, 9.93], [2.6, 0.5, 5.64], [11.18, 3.45, 8.83], [5.65, 9.0, 5.2], [14.47, 5.37, 5.42], [3.77, 1.22, 9.16], [13.66, 0.18, 13.59], [8.12, 4.63, 12.97], [14.12, 3.99, 13.73], [3.7, 9.29, 8.67], [11.9, 0.78, 0.48], [11.33, 4.53, 10.96], [9.92, 5.03, 7.64], [0.58, 3.09, 8.41], [14.14, 13.84, 4.27], [7.58, 9.89, 1.58], [4.1, 9.26, 12.07], [2.96, 4.84, 0.25], [6.35, 4.19, 9.16], [0.4, 5.63, 10.96], [4.03, 11.05, 1.97], [8.99, 12.38, 7.7], [5.67, 10.51, 8.72], [12.36, 7.55, 8.0], [10.85, 2.18, 3.45], [3.3, 3.84, 3.86], [9.89, 9.41, 5.26], [9.93, 12.59, 0.06], [1.55, 11.15, 6.23], [7.62, 6.15, 5.53], [4.25, 12.7, 12.79], [7.4, 7.36, 10.92], [10.6, 9.13, 10.76], [7.72, 3.68, 0.49], [6.51, 1.25, 11.98], [6.71, 14.07, 0.83], [11.0, 13.13, 3.87], [7.35, 1.12, 8.48], [2.03, 14.03, 1.23], [2.05, 2.0, 11.89], [5.43, 13.25, 4.22], [8.08, 11.87, 10.49], [8.69, 12.68, 3.6], [1.2, 13.08, 11.44], [2.98, 5.9, 7.49], [7.48, 10.74, 12.51], [10.25, 1.14, 6.24], [7.03, 1.87, 3.65], [9.79, 4.29, 3.71], [1.36, 7.6, 10.24]]}}, "density": {"method": "The volume that VASP's r²SCAN+rVV10 gave after the learned potential's quench.", "known_error": "It was about 4% under the measured density in 32 chalcogenide glasses and films.", "g_per_cm3": 4.85}, "thermal_conductivity": {"method": "Calculated by the harmonic theory of Allen and Feldman, in r²SCAN+rVV10 without spin, by our plane-wave PAW DFT code. That relaxed the cell's atoms again at its volume, to 0.003 eV/Å, and found its force constants by perturbation theory, at 300 eV and Γ. They were interpolated to 4×4×4 wavevectors. The long-ranged forces of the Born charges are left out in this cell, where the filled and empty levels at that k-point, which may be a defect's, lie within 0.5 eV, and the levels there are smeared by 0.05 eV. A mode's diffusivity sums its couplings to the others by the heat flux, and we gave that sum's delta function a Gaussian's standard deviation of 0.33 meV, which is four spacings of the lower half of the modes. The modes have Bose–Einstein statistics, and the structure is frozen at every temperature. Anharmonicity, the long free paths of sound waves, any electrons' heat and a film's interfaces are left out.", "known_error": "It usually reads low, and it failed its check on changes. For about 35 chalcogenide glasses and films at room temperature, it gave a median of about 0.75 of the measured value, and 0.6 to 1.15 for eight in ten. Most bulk selenides read about 0.7, as did Ge₂Sb₂Te₅, the best-measured film, while one laboratory's films and two Te-rich glasses mostly read high. It followed the changes among bulk Ge–Ga–Se glasses, but among like tellurides it did worse than assuming none. Other temperatures are unchecked, and many such glasses soften or crystallise below 600 K.", "at_300_k_w_per_m_k": 0.148, "along_x_y_and_z_at_300_k_w_per_m_k": [0.151, 0.122, 0.173], "by_temperature_w_per_m_k": {"100 K": 0.137, "150 K": 0.144, "200 K": 0.146, "250 K": 0.148, "300 K": 0.148, "400 K": 0.149, "500 K": 0.15, "600 K": 0.15}}, "run_times": ["r²SCAN+rVV10 relaxation, perturbation theory and Allen–Feldman sums in our DFT code (103 atoms): 1,061 s on 16 vCPUs (AMD EPYC)."]}